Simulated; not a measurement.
{"material": "amorphous Al₇₂Ge₂₈ oxide", "family": "silicate glasses and oxynitrides", "design": {"base": "Al", "second": "Ge", "second_percent": 28, "third": null, "third_percent": 0, "fourth": null, "fourth_percent": 0, "nitrogen": 0}, "nominal_atomic_percent": {"Al": 27.27, "Ge": 10.61, "O": 62.12}, "method": "One cell of this glass, which learned potentials quenched from the melt and DFT then relaxed. One cell's values scatter about the glass's. Springs kept the hot anions from pairing. So fast a quench leaves more disorder than a real glass has, and the composition may really crystallise or unmix. VASP then calculated the cells in r²SCAN+rVV10 at one k-point, without spin. A cell counts as relaxed if no force is over 0.15 eV/Å. A learned potential proposes how the ions follow a strain or a field, and directions in which it slides are pinned. That can leave one cell's modulus a fifth too high. The moduli are Voigt's averages, an upper bound. Neighbours are counted within 1.32 times the cation's usual distance to its three nearest anions, and their means are over the cations. The mean bond length averages each kind of bond's median. The formation energy is from the elements' crystals and molecules, whose runs had their own cutoff and k-meshes, with no correction. The electrons' responses are plain r²SCAN's. The spectrum is of independent electrons on a finer mesh, with the empty bands raised by HSE06's shift. Tauc's line is fitted where α is 30,000 to 200,000 per cm, and no gap is given where it ends well below the cells' lowest transitions. The index is at 633 nm, from ε∞ in a finite field, with that spectrum's dispersion.", "check_against_measurements": {"summary": "Against measurements on dense films and bulk glasses of oxides and oxynitrides, this method's mean error, and its root-mean-square error in a change, were: density 1% low and 5% (45 cases); Young's modulus 18% low and 21% (29 cases); index 1% high and 3% (34 cases); dielectric constant κ 3% low and 37% (76 cases); Tauc gap 13% low and 23% (31 cases, and 1 with no value). Over amorphous materials of all sorts, they were 1% high and 2% for 50 bond lengths, and 1% high and 13% for 53 coordination numbers. No formation energy or thermal conductivity was compared.", "properties": {"density": {"bar": "met", "least_change_taken_as_resolved": "12%"}, "Young's modulus": {"bar": "missed, with an error in a change of 21% (23% among films), against a bar of 11% and 64% for predicting no change", "least_change_taken_as_resolved": "26%"}, "refractive index": {"bar": "missed, with an error in a change of 4.1% among films, against a bar of 3.5% and 19% for predicting no change", "least_change_taken_as_resolved": "7%"}, "dielectric constant κ": {"bar": "missed, with an error in a change of 37% (45% among films), against a bar of 15% and 90% for predicting no change", "least_change_taken_as_resolved": "45%"}, "Tauc gap": {"bar": "missed, with an error in a change of 23%, against a bar of 9% and 39% for predicting no change", "least_change_taken_as_resolved": "26%"}, "mean bond length": {"bar": "missed, with an error in a change of 2.7% among films, against a bar of 2% and 22% for predicting no change", "least_change_taken_as_resolved": "4%"}, "mean coordination number": {"bar": "missed, with an error in a change of 13% (15% among films), against a bar of 10% and 69% for predicting no change", "least_change_taken_as_resolved": "17%"}}}, "atoms_in_the_cell": {"Al": 28, "Ge": 11, "O": 64}, "density_g_per_cm3": 3.56, "youngs_modulus_gpa": 121.259, "mean_coordination": 4.487, "mean_bond_length_angstrom": 1.804, "formation_energy_ev_per_atom": -2.722, "static_dielectric_constant": 8.851, "refractive_index": 1.699, "tauc_gap_ev": 4.877, "bulk_modulus_gpa": 93.775, "shear_modulus_gpa": 47.201, "electronic_dielectric_constant": 2.837, "hse06_gap_between_levels_at_gamma_ev": 4.481, "failures": [], "structure_from_the_learned_potential": {"cubic_cell_side_angstrom": 10.632, "positions_angstrom": {"Al": [[4.797, 1.079, 8.831], [3.287, 5.432, 10.487], [3.277, 8.337, 0.934], [0.876, 1.512, 2.209], [8.066, 9.767, 6.45], [8.329, 7.931, 0.903], [0.936, 1.075, 5.152], [5.379, 4.648, 1.71], [6.198, 0.971, 3.167], [9.056, 2.541, 3.908], [6.222, 8.844, 4.817], [10.24, 3.216, 7.01], [1.005, 6.864, 1.971], [8.91, 8.513, 3.431], [2.367, 1.936, 9.906], [10.361, 6.157, 6.656], [8.108, 4.533, 5.901], [3.63, 1.755, 3.96], [0.537, 9.816, 0.444], [5.831, 9.681, 0.374], [3.479, 0.717, 1.414], [6.015, 2.056, 0.411], [5.259, 5.736, 5.097], [7.403, 3.179, 8.471], [8.553, 0.497, 1.598], [2.719, 1.819, 6.947], [9.059, 5.568, 9.097], [10.077, 8.64, 8.871]], "Ge": [[9.826, 1.487, 9.584], [9.157, 5.606, 3.358], [0.933, 8.594, 4.937], [0.898, 4.131, 0.148], [3.567, 7.604, 3.75], [2.641, 4.885, 6.891], [3.164, 4.713, 3.196], [6.544, 6.339, 9.9], [2.628, 7.678, 8.58], [5.403, 8.71, 8.002], [6.274, 1.731, 6.133]], "O": [[6.865, 3.268, 6.783], [7.686, 0.746, 5.949], [0.003, 8.06, 3.497], [4.189, 9.793, 0.966], [6.808, 5.617, 5.66], [0.234, 10.114, 5.337], [0.923, 7.395, 6.168], [3.594, 5.677, 5.662], [6.283, 9.18, 6.582], [4.977, 5.082, 3.443], [5.78, 10.005, 3.689], [1.944, 0.593, 0.442], [9.183, 4.751, 7.382], [10.37, 0.258, 1.669], [9.892, 6.91, 8.248], [0.064, 1.854, 3.803], [6.433, 3.405, 1.34], [8.34, 9.387, 2.034], [9.376, 5.854, 5.121], [0.87, 1.987, 6.699], [9.189, 3.104, 5.561], [0.965, 3.124, 1.553], [2.597, 8.86, 4.388], [2.275, 6.276, 3.384], [7.309, 4.833, 9.07], [5.073, 7.496, 4.689], [0.675, 2.429, 9.58], [3.604, 4.469, 1.518], [4.669, 1.565, 2.447], [6.278, 2.099, 9.274], [8.217, 6.48, 10.473], [4.255, 1.636, 10.578], [8.349, 4.086, 3.368], [6.604, 0.469, 1.095], [8.264, 7.009, 2.653], [8.864, 9.31, 7.83], [10.071, 4.586, 10.051], [2.746, 1.059, 5.363], [5.491, 10.011, 9.228], [3.516, 7.387, 10.124], [2.996, 1.085, 8.508], [9.846, 8.468, 0.09], [0.889, 4.71, 6.725], [9.039, 2.357, 8.241], [1.645, 5.833, 0.566], [2.81, 3.353, 4.117], [1.581, 8.489, 1.328], [4.994, 1.087, 7.087], [5.216, 5.575, 0.144], [6.016, 7.146, 8.44], [10.512, 5.606, 2.327], [2.552, 3.812, 9.972], [5.505, 1.988, 4.585], [10.468, 10.504, 9.506], [2.77, 5.912, 8.365], [7.986, 1.357, 3.099], [3.417, 3.396, 7.166], [3.732, 8.543, 7.522], [1.268, 8.601, 8.97], [8.038, 8.801, 4.903], [6.6, 8.141, 0.346], [8.661, 1.637, 0.22], [4.154, 7.478, 2.148], [2.402, 0.911, 2.863]]}}, "structure_relaxed_by_dft": {"cubic_cell_side_angstrom": 10.634, "positions_angstrom": {"Al": [[4.794, 1.081, 8.841], [3.285, 5.447, 10.473], [3.283, 8.345, 0.925], [0.883, 1.504, 2.202], [8.076, 9.761, 6.455], [8.331, 7.921, 0.903], [0.944, 1.067, 5.151], [5.367, 4.668, 1.705], [6.199, 0.967, 3.162], [9.062, 2.531, 3.92], [6.228, 8.853, 4.815], [10.252, 3.211, 7.021], [1.001, 6.882, 1.975], [8.912, 8.511, 3.427], [2.363, 1.95, 9.911], [10.363, 6.149, 6.665], [8.116, 4.532, 5.917], [3.643, 1.753, 3.964], [0.53, 9.816, 0.459], [5.837, 9.685, 0.375], [3.477, 0.722, 1.415], [5.997, 2.068, 0.425], [5.27, 5.74, 5.097], [7.4, 3.178, 8.482], [8.55, 0.494, 1.601], [2.731, 1.798, 6.952], [9.056, 5.568, 9.098], [10.076, 8.636, 8.881]], "Ge": [[9.832, 1.486, 9.586], [9.17, 5.596, 3.361], [0.937, 8.585, 4.938], [0.897, 4.152, 0.158], [3.581, 7.621, 3.742], [2.647, 4.874, 6.892], [3.155, 4.721, 3.209], [6.54, 6.352, 9.896], [2.617, 7.677, 8.566], [5.394, 8.718, 7.995], [6.277, 1.725, 6.141]], "O": [[6.871, 3.267, 6.789], [7.694, 0.741, 5.952], [0.008, 8.062, 3.485], [4.189, 9.805, 0.955], [6.822, 5.614, 5.653], [0.232, 10.11, 5.34], [0.93, 7.384, 6.174], [3.603, 5.673, 5.664], [6.289, 9.188, 6.577], [4.978, 5.089, 3.446], [5.771, 10.005, 3.682], [1.927, 0.619, 0.46], [9.193, 4.748, 7.39], [10.365, 0.25, 1.686], [9.895, 6.908, 8.253], [0.069, 1.844, 3.805], [6.428, 3.427, 1.331], [8.333, 9.384, 2.028], [9.385, 5.851, 5.126], [0.877, 1.981, 6.695], [9.199, 3.104, 5.567], [0.957, 3.118, 1.551], [2.603, 8.873, 4.391], [2.28, 6.301, 3.38], [7.302, 4.841, 9.055], [5.088, 7.499, 4.685], [0.675, 2.435, 9.555], [3.594, 4.488, 1.524], [4.678, 1.576, 2.438], [6.274, 2.101, 9.289], [8.217, 6.479, 10.472], [4.248, 1.641, 10.583], [8.367, 4.069, 3.355], [6.604, 0.478, 1.097], [8.273, 7.004, 2.652], [8.852, 9.306, 7.852], [10.065, 4.588, 10.062], [2.754, 1.05, 5.364], [5.487, 10.014, 9.234], [3.514, 7.404, 10.113], [2.994, 1.08, 8.521], [9.856, 8.457, 0.102], [0.889, 4.704, 6.733], [9.033, 2.356, 8.246], [1.646, 5.854, 0.565], [2.813, 3.348, 4.124], [1.589, 8.504, 1.329], [4.989, 1.09, 7.097], [5.2, 5.582, 0.13], [6.009, 7.15, 8.426], [10.53, 5.604, 2.329], [2.556, 3.817, 9.981], [5.504, 1.976, 4.588], [10.464, 10.497, 9.526], [2.774, 5.904, 8.372], [7.985, 1.353, 3.104], [3.419, 3.381, 7.17], [3.723, 8.547, 7.506], [1.261, 8.613, 8.954], [8.046, 8.807, 4.901], [6.596, 8.137, 0.343], [8.671, 1.631, 0.226], [4.168, 7.488, 2.136], [2.41, 0.913, 2.869]]}}, "run_times": ["melt and quench on the learned potential PET-MAD-S 1.6 (with VASP's single points, to correct its pressure), 6 runs (100 to 103 atoms): 3,711 to 9,202 s each on 4 vCPUs (AMD EPYC, Intel Xeon).", "r²SCAN+rVV10 relaxation in VASP, 6 runs (100 to 103 atoms): 327 to 580 s each on 16 vCPUs (AMD EPYC, Intel Xeon).", "r²SCAN response to a field in VASP, 4 runs (103 atoms): 665 to 1,542 s each on 16 vCPUs (AMD EPYC, Intel Xeon).", "r²SCAN+rVV10 force constants in VASP, 4 runs (103 atoms): 856 to 1,238 s each on 16 vCPUs (AMD EPYC).", "r²SCAN+rVV10 elastic constants in VASP, 6 runs (100 to 103 atoms): 1,424 to 3,075 s each on 16 vCPUs (AMD EPYC).", "HSE06 levels in VASP, 4 runs (103 atoms): 160 to 234 s each on 16 vCPUs (AMD EPYC, Intel Xeon).", "r²SCAN optical spectrum in VASP, 4 runs (103 atoms): 450 to 948 s each on 16 vCPUs (AMD EPYC, Intel Xeon)."]}